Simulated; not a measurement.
{"formula": "LiO2", "space_group": "Pbca", "property": "effective masses", "method": {"name": "r²SCAN without spin–orbit coupling or phonons, as the bare bands' conductivity masses, averaged over each edge's carriers at 300 K", "program": "The DFT code and BoltzTraP2 26.3.1"}, "notes": ["A carrier's mass is the harmonic mean over directions.", "The distance to the next band is the least at one k-point, among the states within 0.1 eV of the edge."], "caution": "Some of these results are doubtful; see the notes after them.", "values": {"electron_mass_mₑ": 4.3, "electron_masses_by_direction_mₑ": {"along a": 1.6, "along c": 28, "along b": 36}, "electron_density_of_states_mass_mₑ": 9.2, "effective_density_of_conduction_states_at_300_K_per_cm3": 7e+20, "conduction_bottom_at": "Γ", "distance_to_the_next_conduction_band_eV": 0.0, "hole_mass_mₑ": 3.0, "hole_masses_by_direction_mₑ": {"along b": 2.7, "along c": 3.0, "along a": 3.1}, "hole_density_of_states_mass_mₑ": 2.7, "effective_density_of_valence_states_at_300_K_per_cm3": 1.1e+20, "valence_top_at": "Γ", "distance_to_the_next_valence_band_eV": 0.24}, "structure": {"cell": {"a": 5.138, "b": 5.957, "c": 7.368}, "sites": [["Li", "8c", 0.0873, 0.2008, 0.12], ["O", "8c", 0.0888, -0.0059, 0.3374], ["O", "8c", 0.242, 0.0402, 0.4774]], "relaxed_in": "r²SCAN", "starting_structure": "a guess, made by putting other elements into another crystal's structure, and relaxing or resizing it with learned potentials"}, "ground_state": {"method": "r²SCAN", "program": "dft", "energy_above_hull_meV_per_atom": 97, "magnetic_order": "none"}, "notes_on_the_results": {"notes": ["The gap of these bands, 0.52 eV, is well under HSE06's with spin–orbit coupling, 1.84, so their edges may be other states than the real ones, or have other shapes.", "The remaining notes are on the crystal's structure and ground state.", "Another structure of this formula, one from the Materials Project in space group Pnnm, lies 56 meV per atom below the crystal.", "At its size, the gap in r²SCAN is typically 20 to 40% too narrow, by our tests, and can be under half the real one."], "on_the_method": {"known_error": "We have no test on bands as narrow as its electrons', whose masses depend strongly on the functional, and whose real carriers often hop as small polarons."}}, "run_times": {"this_property": ["r²SCAN single point with band energies, 5 runs (24 atoms, 96 k-points): from 6 s (bands at 54 k-points) to 14 s (bands at 320 k-points) on 16 vCPUs (AMD EPYC), summing to 51 s.", "BoltzTraP2, band interpolation and Boltzmann transport (24 atoms, 8 bands, 494 irreducible k-points): 7 s on 4 vCPUs (Intel Xeon).", "Together these used 14 vCPU-minutes."]}}